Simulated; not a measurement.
{"formula": "Mn6FeZnN2", "space_group": "P4/mmm", "property": "plasma frequency and Fermi velocity", "method": {"name": "r²SCAN", "program": "The DFT code and BoltzTraP2 26.3.1", "known_error": "In our tests on 28 metals, its plasma frequencies missed the measured ones by 13% in the median and were mostly too high, most of all in the magnets Fe and FeSn, at 1.7 and 2.6 times the measured."}, "notes": ["BoltzTraP2 interpolated the bands from 225 irreducible k-points. The sums over the Fermi surface are at 300 K, without spin–orbit coupling. The plasma frequency is Drude's, unscreened. All electrons are taken to have one mean free path λ, which isn't calculated. Correlations that make electrons heavier are left out.", "These are the figures of the magnetic order that is given, and can change much with that order.", "The remaining notes are on the crystal's structure and ground state.", "r²SCAN can give a metal moments that are too large, or that the real one lacks, and can choose the wrong order.", "r²SCAN's large moments on Mn made several metals' volumes over 5% too large in our tests.", "r²SCAN puts the magnetic metals Cr, Fe and Co too low in energy beside many of their compounds, so this crystal's energy above the hull may be too high."], "caution": "The crystal's structure or ground state is in some doubt; see the notes after the results.", "values": {"plasma_frequency_eV": 2.17, "rms_fermi_velocity_1e5_m_per_s": 2.4, "resistivity_times_mean_free_path_1e-16_ohm_m2": 27.7, "lowest_plasma_frequency_eV": 1.34, "highest_plasma_frequency_eV": 2.49, "resistivity_times_mean_free_path_along_best_axis_1e-16_ohm_m2": 22.4, "resistivity_times_mean_free_path_along_worst_axis_1e-16_ohm_m2": 52.7}, "structure": {"cell": {"a": 3.957, "c": 7.758}, "sites": [["Mn", "1a", 0, 0, 0], ["Mn", "1d", 0.5, 0.5, 0.5], ["Mn", "4i", 0, 0.5, 0.2571], ["Fe", "1b", 0, 0, 0.5], ["Zn", "1c", 0.5, 0.5, 0], ["N", "2g", 0, 0, 0.2531]], "relaxed_in": "r²SCAN", "starting_structure": "a calculated one, made by putting other elements into a structure from the Materials Project or the Crystallography Open Database and relaxing it with the learned potential PET-OMat"}, "ground_state": {"method": "r²SCAN", "program": "dft", "energy_above_hull_meV_per_atom": 26, "magnetic_order": "antiferromagnetic", "kind_of_order_is_decided_in_this_method": false}, "notes_on_the_results": {"notes": ["The plasma frequency is 2.49 eV in the ab plane and 1.34 along c, with a root mean square of 2.17. On their own k-mesh, these sums have 0.38 states per eV and atom at the Fermi level.", "The resistivity times λ is 22.4 × 10⁻¹⁶ Ω m² in the ab plane and 52.7 along c, with a harmonic mean of 27.7.", "The remaining notes are on the crystal's structure and ground state.", "The magnetic order is undecided, since the lowest states are too close to rank with confidence.", "In its magnetic order, a distortion shifts atoms by up to 0.03 Å, which is averaged out in the structure that is given."]}, "run_times": {"this_property": ["r²SCAN single point with band energies, 5 runs (20 atoms, 392 k-points, spin-polarised): from 38 s (bands at 44 k-points) to 2.4 min (bands at 320 k-points) on 16 vCPUs (AMD EPYC), summing to 7.6 min.", "BoltzTraP2, band interpolation and Boltzmann transport, 3 runs (20 atoms, 16 bands): from 3 s (44 irreducible k-points) to 5 s (225 irreducible k-points) on 4 vCPUs (Intel Xeon), summing to 12 s.", "Together these used 2.0 vCPU-hours."]}}